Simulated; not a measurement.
{"material": "amorphous Si₇₈Mg₂₂ oxynitride with 62% N", "family": "silicate glasses and oxynitrides", "design": {"base": "Si", "second": "Mg", "second_percent": 22, "third": null, "third_percent": 0, "fourth": null, "fourth_percent": 0, "nitrogen": 62}, "nominal_atomic_percent": {"Mg": 9.33, "N": 35.72, "O": 21.89, "Si": 33.07}, "method": "One cell of this glass, which learned potentials quenched from the melt and DFT then relaxed. One cell's values scatter about the glass's. Springs kept the hot anions from pairing. So fast a quench leaves more disorder than a real glass has, and the composition may really crystallise or unmix. VASP then calculated the cells in r²SCAN+rVV10 at one k-point, without spin. A cell counts as relaxed if no force is over 0.15 eV/Å. A learned potential proposes how the ions follow a strain or a field, and directions in which it slides are pinned. That can leave one cell's modulus a fifth too high. The moduli are Voigt's averages, an upper bound. Neighbours are counted within 1.32 times the cation's usual distance to its three nearest anions, and their means are over the cations. The mean bond length averages each kind of bond's median. The formation energy is from the elements' crystals and molecules, whose runs had their own cutoff and k-meshes, with no correction. The electrons' responses are plain r²SCAN's. The spectrum is of independent electrons on a finer mesh, with the empty bands raised by HSE06's shift. Tauc's line is fitted where α is 30,000 to 200,000 per cm, and no gap is given where it ends well below the cells' lowest transitions. The index is at 633 nm, from ε∞ in a finite field, with that spectrum's dispersion.", "check_against_measurements": {"summary": "Against measurements on dense films and bulk glasses of oxides and oxynitrides, this method's mean error, and its root-mean-square error in a change, were: density 1% low and 5% (45 cases); Young's modulus 18% low and 21% (29 cases); index 1% high and 3% (34 cases); dielectric constant κ 3% low and 37% (76 cases); Tauc gap 13% low and 23% (31 cases, and 1 with no value). Over amorphous materials of all sorts, they were 1% high and 2% for 50 bond lengths, and 1% high and 13% for 53 coordination numbers. No formation energy or thermal conductivity was compared.", "properties": {"density": {"bar": "met", "least_change_taken_as_resolved": "12%"}, "Young's modulus": {"bar": "missed, with an error in a change of 21% (23% among films), against a bar of 11% and 64% for predicting no change", "least_change_taken_as_resolved": "26%"}, "refractive index": {"bar": "missed, with an error in a change of 4.1% among films, against a bar of 3.5% and 19% for predicting no change", "least_change_taken_as_resolved": "7%"}, "dielectric constant κ": {"bar": "missed, with an error in a change of 37% (45% among films), against a bar of 15% and 90% for predicting no change", "least_change_taken_as_resolved": "45%"}, "Tauc gap": {"bar": "missed, with an error in a change of 23%, against a bar of 9% and 39% for predicting no change", "least_change_taken_as_resolved": "26%"}, "mean bond length": {"bar": "missed, with an error in a change of 2.7% among films, against a bar of 2% and 22% for predicting no change", "least_change_taken_as_resolved": "4%"}, "mean coordination number": {"bar": "missed, with an error in a change of 13% (15% among films), against a bar of 10% and 69% for predicting no change", "least_change_taken_as_resolved": "17%"}}}, "atoms_in_the_cell": {"Mg": 9, "N": 36, "O": 23, "Si": 34}, "density_g_per_cm3": 2.856, "youngs_modulus_gpa": 185.049, "mean_coordination": 4.209, "mean_bond_length_angstrom": 1.802, "formation_energy_ev_per_atom": -1.754, "static_dielectric_constant": 8.152, "refractive_index": 1.843, "tauc_gap_ev": 4.825, "bulk_modulus_gpa": 118.791, "shear_modulus_gpa": 74.594, "electronic_dielectric_constant": 3.316, "hse06_gap_between_levels_at_gamma_ev": 3.683, "failures": [], "structure_from_the_learned_potential": {"cubic_cell_side_angstrom": 10.632, "positions_angstrom": {"Mg": [[8.474, 10.539, 5.125], [5.361, 5.287, 10.029], [3.19, 1.015, 1.334], [5.023, 9.109, 6.511], [10.558, 2.869, 0.111], [0.005, 4.829, 4.37], [9.179, 7.179, 6.777], [0.378, 4.734, 8.008], [9.851, 9.782, 9.697]], "N": [[6.773, 4.836, 8.506], [9.91, 7.285, 2.76], [6.624, 9.073, 1.682], [8.594, 2.285, 4.466], [1.759, 4.634, 9.858], [4.558, 3.384, 10.079], [3.009, 1.354, 3.374], [0.047, 6.855, 0.005], [5.872, 2.444, 7.348], [7.153, 4.19, 5.61], [9.351, 2.522, 1.716], [8.818, 0.012, 3.045], [1.481, 9.615, 9.837], [3.744, 9.669, 1.056], [1.932, 0.39, 7.88], [4.785, 6.55, 8.214], [8.036, 6.53, 0.95], [5.095, 1.768, 1.781], [10.364, 1.169, 9.461], [5.94, 7.4, 10.106], [2.896, 7.325, 10.353], [6.961, 6.477, 3.764], [2.036, 1.918, 10.541], [3.295, 2.593, 8.188], [8.909, 9.001, 0.634], [1.15, 8.605, 1.781], [9.358, 4.532, 9.748], [7.964, 2.282, 9.087], [6.646, 10.488, 6.231], [1.837, 3.965, 3.633], [5.676, 1.951, 4.648], [1.924, 6.043, 2.001], [6.928, 3.86, 0.528], [8.125, 10.471, 8.724], [4.822, 7.361, 5.529], [9.527, 1.184, 6.692]], "O": [[8.813, 9.036, 6.517], [3.873, 9.039, 8.485], [4.79, 4.678, 6.498], [1.835, 8.524, 6.955], [0.276, 6.487, 7.099], [2.115, 2.238, 5.779], [0.25, 1.806, 4.168], [5.545, 0.931, 9.433], [6.521, 8.473, 7.868], [2.641, 5.996, 6.575], [4.153, 5.517, 3.815], [7.297, 6.539, 6.668], [1.32, 7.167, 4.588], [8.398, 6.994, 8.943], [5.079, 10.282, 3.443], [8.966, 4.842, 2.646], [4.136, 0.578, 6.467], [7.533, 0.676, 0.631], [4.648, 7.765, 2.766], [6.851, 3.523, 2.934], [4.103, 4.366, 1.637], [9.19, 6.023, 5.069], [10.474, 3.77, 6.135]], "Si": [[5.665, 1.209, 6.175], [1.511, 7.083, 6.252], [5.245, 3.234, 1.088], [4.707, 1.272, 3.352], [7.172, 7.946, 0.548], [7.605, 5.789, 5.231], [1.698, 6.091, 0.188], [4.893, 2.297, 8.751], [9.146, 1.281, 8.29], [9.422, 1.592, 3.099], [8.412, 6.39, 2.673], [7.159, 0.904, 9.727], [1.051, 7.258, 2.938], [5.166, 6.802, 3.961], [3.009, 4.893, 2.813], [4.258, 6.19, 6.615], [4.951, 9.252, 2.18], [2.825, 1.492, 6.983], [2.793, 3.264, 9.745], [8.008, 10.132, 1.666], [6.194, 4.076, 7.02], [9.891, 2.361, 5.618], [2.392, 8.825, 0.567], [1.355, 0.77, 9.474], [10.214, 8.043, 1.241], [7.553, 9.618, 7.361], [8.085, 3.645, 1.854], [9.161, 6.157, 10.212], [7.774, 3.88, 9.575], [2.275, 9.419, 8.249], [1.971, 2.366, 4.138], [6.683, 6.8, 8.306], [4.324, 7.686, 9.399], [7.028, 2.965, 4.436]]}}, "structure_relaxed_by_dft": {"cubic_cell_side_angstrom": 10.596, "positions_angstrom": {"Mg": [[8.463, 10.478, 5.104], [5.309, 5.272, 9.976], [3.196, 1.01, 1.329], [4.996, 9.084, 6.476], [10.552, 2.886, 0.11], [10.575, 4.796, 4.32], [9.142, 7.156, 6.784], [0.371, 4.698, 7.958], [9.82, 9.715, 9.613]], "N": [[6.743, 4.824, 8.478], [9.883, 7.273, 2.752], [6.608, 9.036, 1.683], [8.559, 2.283, 4.441], [1.75, 4.611, 9.839], [4.556, 3.358, 10.047], [2.984, 1.314, 3.371], [0.061, 6.845, 10.589], [5.847, 2.43, 7.326], [7.143, 4.181, 5.598], [9.335, 2.518, 1.703], [8.814, 10.594, 3.033], [1.472, 9.578, 9.811], [3.754, 9.642, 1.038], [1.908, 0.389, 7.851], [4.76, 6.53, 8.182], [8.032, 6.502, 0.946], [5.072, 1.768, 1.784], [10.325, 1.182, 9.433], [5.936, 7.369, 10.064], [2.891, 7.303, 10.316], [6.934, 6.466, 3.754], [2.036, 1.906, 10.52], [3.276, 2.584, 8.16], [8.881, 8.976, 0.616], [1.16, 8.588, 1.788], [9.335, 4.509, 9.709], [7.911, 2.271, 9.053], [6.626, 10.448, 6.192], [1.82, 3.943, 3.607], [5.644, 1.96, 4.633], [1.922, 6.032, 1.998], [6.913, 3.851, 0.53], [8.09, 10.429, 8.698], [4.78, 7.338, 5.505], [9.502, 1.17, 6.669]], "O": [[8.799, 9.006, 6.506], [3.865, 9.026, 8.455], [4.77, 4.654, 6.464], [1.842, 8.491, 6.926], [0.269, 6.471, 7.106], [2.09, 2.234, 5.759], [0.247, 1.797, 4.145], [5.506, 0.897, 9.405], [6.482, 8.447, 7.835], [2.614, 5.945, 6.554], [4.142, 5.478, 3.807], [7.266, 6.526, 6.649], [1.318, 7.154, 4.583], [8.378, 6.976, 8.902], [5.055, 10.238, 3.449], [8.956, 4.828, 2.658], [4.113, 0.57, 6.445], [7.499, 0.681, 0.641], [4.618, 7.725, 2.737], [6.826, 3.532, 2.919], [4.085, 4.365, 1.609], [9.167, 6.023, 5.052], [10.429, 3.77, 6.111]], "Si": [[5.642, 1.202, 6.151], [1.5, 7.051, 6.238], [5.245, 3.234, 1.094], [4.684, 1.265, 3.348], [7.164, 7.915, 0.548], [7.58, 5.78, 5.217], [1.694, 6.073, 0.193], [4.872, 2.272, 8.721], [9.105, 1.282, 8.265], [9.399, 1.584, 3.083], [8.388, 6.379, 2.678], [7.12, 0.89, 9.7], [1.051, 7.246, 2.938], [5.139, 6.778, 3.944], [2.993, 4.877, 2.8], [4.229, 6.162, 6.588], [4.942, 9.219, 2.176], [2.802, 1.486, 6.959], [2.789, 3.248, 9.723], [7.987, 10.097, 1.66], [6.172, 4.06, 6.996], [9.85, 2.353, 5.599], [2.395, 8.799, 0.572], [1.345, 0.768, 9.453], [10.189, 8.029, 1.233], [7.522, 9.586, 7.332], [8.073, 3.64, 1.848], [9.147, 6.135, 10.169], [7.746, 3.867, 9.544], [2.261, 9.389, 8.222], [1.955, 2.347, 4.117], [6.654, 6.777, 8.282], [4.313, 7.669, 9.366], [6.995, 2.967, 4.42]]}}, "run_times": ["melt and quench on the learned potential PET-MAD-S 1.6 (with VASP's single points, to correct its pressure), 6 runs (99 to 102 atoms): 3,018 to 4,022 s each on 4 vCPUs (Intel Xeon).", "r²SCAN+rVV10 relaxation in VASP, 6 runs (99 to 102 atoms): 152 to 387 s each on 16 vCPUs (AMD EPYC, Intel Xeon).", "r²SCAN response to a field in VASP, 4 runs (99 to 102 atoms): 890 to 1,543 s each on 16 vCPUs (AMD EPYC, Intel Xeon).", "r²SCAN+rVV10 force constants in VASP, 4 runs (99 to 102 atoms): 345 to 666 s each on 16 vCPUs (AMD EPYC, Intel Xeon).", "r²SCAN+rVV10 elastic constants in VASP, 6 runs (99 to 102 atoms): 526 to 995 s each on 16 vCPUs (AMD EPYC, Intel Xeon).", "HSE06 levels in VASP, 4 runs (99 to 102 atoms): 74 to 169 s each on 16 vCPUs (AMD EPYC, Intel Xeon).", "r²SCAN optical spectrum in VASP, 4 runs (99 to 102 atoms): 458 to 578 s each on 16 vCPUs (AMD EPYC, Intel Xeon)."]}